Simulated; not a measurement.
{"formula": "Li4CrRhO6", "space_group": "P1", "property": "magnetic ground state among collinear orders", "method": {"name": "r²SCAN+U (U = 1 eV on Cr)", "program": "dft", "known_error": "On oxides and halides with a U in our tests, it told rightly whether a magnet has a net moment or is an antiferromagnet in 158 of 184, missed measured ordered moments by 0.3 μB on average, and gave an order to 10 of 11 that really have none. Its competing phases and elements may have used any of our builds. Put on one zero, their energies agreed within 0.13 meV per atom in nine of ten, but about one magnetic run in fifty ended in another state."}, "notes": ["The moments are spins alone, and a site's is that within a sphere whose radius is about 0.4 of its atom's shortest bond. That holds only a third to three quarters of a 4d or 5d ion's spin.", "A label such as O2 counts that element's sites, in the structure's order.", "With a U, an order of the d orbitals can distort a crystal far more than it really does."], "caution": "Some of these results are doubtful; see the notes after them.", "values": {"magnetic_order": "antiferromagnetic", "kind_of_order_is_decided_in_this_method": true, "net_moment_μB_per_formula_unit": 0.0, "site_moments_μB": {"Cr": [1.77, -1.77], "Rh": [0.54, -0.54], "O2": [0.05, -0.05], "O1": [0.09, -0.09], "O4": [0.07, -0.07], "O3": [0.03, -0.03], "O6": [0.03, -0.03], "O5": [0.11, -0.11]}, "list_of_orders": [{"order": "parallel spins", "energy_meV_per_magnetic_atom": 0}, {"order": "spins opposed in all of the Cr–Rh pairs at 2.88 Å, all at 2.91 Å, none of the Cr–Cr pairs at 4.99 Å and 1/3 at 5.03 Å", "energy_meV_per_magnetic_atom": 2.3}, {"order": "the ground state's order (spins opposed in all of the Cr–Rh pairs at 2.88 Å, half at 2.91 Å, all of the Cr–Cr pairs at 4.99 Å and 1/3 at 5.03 Å)", "energy_meV_per_magnetic_atom": 9.0}]}, "structure": {"cell": {"a": 5.006, "b": 5.019, "c": 5.036, "alpha": 70.51, "beta": 80.36, "gamma": 60.82}, "sites": [["Li", "1a", 0, 0, 0], ["Li", "1a", 0.0018, 0.4961, 0.5027], ["Li", "1a", 0.329, 0.3222, 0.0045], ["Li", "1a", 0.6789, 0.6643, 0.0011], ["Cr", "1a", 0.3313, 0.823, 0.503], ["Rh", "1a", 0.6724, 0.167, 0.5026], ["O", "1a", 0.0084, 0.2185, 0.2673], ["O", "1a", 0.0171, 0.7661, 0.7358], ["O", "1a", 0.3498, 0.0638, 0.7286], ["O", "1a", 0.3503, 0.5889, 0.2758], ["O", "1a", 0.6463, 0.4223, 0.7356], ["O", "1a", 0.6465, 0.919, 0.2763]], "relaxed_in": "r²SCAN+U (U = 1 eV on Cr)", "starting_structure": "a calculated one from the Open Quantum Materials Database"}, "ground_state": {"method": "r²SCAN+U", "program": "dft", "energy_above_hull_meV_per_atom": 22}, "notes_on_the_results": {"notes": ["By their coarse meshes of k-points, the list's energies can be several meV off.", "The crystal's relaxation began in space group C2 with 12 atoms in the primitive cell, and didn't keep that symmetry.", "Spins are opposed in all of the Cr–Rh pairs at 2.88 Å and in none at 2.96 Å. The spins form alternating (1 −1 0) layers, 2.5 Å apart.", "This is the lowest state found from 20 collinear starts. The list's distances and energies, per Cr or Rh atom, are from rougher runs with fewer k-points, on the structure relaxed from parallel spins. With the two compared states relaxed and with the full k-points, this state lies 7.1 meV per Cr or Rh atom below the state that parallel spins led to. The list leaves out further states, from +10.1 up. In the list, the states at 0 and +2.3 are metals.", "This order ends lower than in the list, after a relaxation that strains the crystal by up to 1.1% and shifts atoms by up to 0.05 Å.", "The electrons with a U may settle in several states, and this is the lowest that a search found in this cell. The orbitals with a U have less symmetry than the starting structure, and the atoms were free to follow.", "The crystal has moments on Rh, which has no U, and in our tests on such compounds the gap in r²SCAN+U was typically a third of HSE06's.", "The ground state leaves out spin–orbit coupling, which is strong on Rh, and can change or remove the moments, and with them the order and any gap."]}}